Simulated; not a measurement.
{"formula": "Ba2AuIn", "space_group": "P4/mmm", "property": "plasma frequency and Fermi velocity", "method": {"name": "r²SCAN", "program": "The DFT code and BoltzTraP2 26.3.1", "known_error": "In our tests on 28 metals, its plasma frequencies missed the measured ones by 13% in the median and were mostly too high, most of all in the magnets Fe and FeSn, at 1.7 and 2.6 times the measured."}, "notes": ["BoltzTraP2 interpolated the bands from 147 irreducible k-points. The sums over the Fermi surface are at 300 K, without spin–orbit coupling. The plasma frequency is Drude's, unscreened. All electrons are taken to have one mean free path λ, which isn't calculated. Correlations that make electrons heavier are left out."], "structure": {"cell": {"a": 4.013, "c": 8.712}, "sites": [["Ba", "2g", 0, 0, 0.2297], ["Au", "1c", 0.5, 0.5, 0], ["In", "1d", 0.5, 0.5, 0.5]], "relaxed_in": "r²SCAN", "starting_structure": "a calculated one from the Alexandria database"}, "values": {"plasma_frequency_eV": 3.48, "rms_fermi_velocity_1e5_m_per_s": 4.91, "resistivity_times_mean_free_path_1e-16_ohm_m2": 22.3, "lowest_plasma_frequency_eV": 2.2, "highest_plasma_frequency_eV": 3.97, "resistivity_times_mean_free_path_along_best_axis_1e-16_ohm_m2": 17.6, "resistivity_times_mean_free_path_along_worst_axis_1e-16_ohm_m2": 47.3}, "ground_state": {"method": "r²SCAN", "program": "dft", "energy_above_hull_meV_per_atom": 55, "magnetic_order": "none"}, "notes_on_the_results": {"notes": ["The plasma frequency is 3.97 eV in the ab plane and 2.20 along c, with a root mean square of 3.48. On their own k-mesh, these sums have 0.68 states per eV and atom at the Fermi level.", "The resistivity times λ is 17.6 × 10⁻¹⁶ Ω m² in the ab plane and 47.3 along c, with a harmonic mean of 22.3."]}, "run_times": {"this_property": ["r²SCAN single point with band energies, 3 runs (4 atoms, 294 k-points): from 11 s (bands at 65 k-points) to 25 s (bands at 320 k-points) on 4 vCPUs (AMD EPYC), summing to 49 s.", "BoltzTraP2, band interpolation and Boltzmann transport, 2 runs (4 atoms, 5 bands): 6 s (65 irreducible k-points) and 7 s (147 irreducible k-points) on 4 vCPUs (AMD EPYC).", "Together these used 4.1 vCPU-minutes."]}}